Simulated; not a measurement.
{"formula": "BaRuO3", "space_group": "P6_3/mmc", "property": "surface energy and work function", "of": {"face": "(0 0 0 1)", "termination": "half a plane of Ru, with 3 O at 1.13 Å beneath it as cut"}, "method": {"name": "r²SCAN on a slab", "program": "dft", "known_error": "In our r²SCAN tests on four faces of Fe and Ni, work functions were 0.25 to 1.0 eV too low, and Fe's mean surface energy matched measurement; other magnets' are untested."}, "notes": ["Those differ slightly, which adds to the error of any difference between the runs, and can by itself fail a check.", "The slab was started in the crystal's magnetic order, and no other was tried at the face.", "The surface stress is rough: in our test on one face of a metal, it went from 0.8 to 1.9 N/m with the mesh and the thickness.", "The moments are sizes, for each element's outermost atoms, however deep those lie. Each is within a sphere whose radius is about 0.4 of its atom's shortest bond, so a change in that bond at the face changes the value by that alone.", "The cut leaves half of one plane on each side, and a face that ends in a whole plane can have very different values.", "The cut breaks 21.0 Ba–O (2.94 Å) and 10.5 Ru–O (1.99 Å) bonds per nm², for the two new faces together.", "The slab is bare and stoichiometric. A learned potential (PET-OMat) chose its cut and starting positions, from which r²SCAN relaxed it. A reconstruction may have been missed, and no other thickness was tried.", "The remaining notes are on the crystal's structure and ground state.", "The measured crystal that matches it was made under high pressure, and may be only metastable at normal pressure.", "Without a U, r²SCAN can turn an insulating oxide or halide with moments into a metal.", "r²SCAN can give a metal moments that are too large, or that the real one lacks, and can choose the wrong order."], "caution": "The crystal's structure or ground state is in some doubt; see the notes after the results.", "structure": {"cell": {"a": 5.744, "c": 14.124}, "sites": [["Ba", "2b", 0, 0, 0.25], ["Ba", "4f", "1/3", "2/3", 0.0906], ["Ru", "2a", 0, 0, 0], ["Ru", "4f", "1/3", "2/3", 0.6564], ["O", "6h", 0.5148, 0.0296, 0.25], ["O", "12k", 0.1645, 0.329, 0.5801]], "relaxed_in": "r²SCAN", "starting_structure": "a measured one from the Crystallography Open Database", "slab": {"atoms": 60, "thickness_A": 14.1, "surface_cell": {"a": 5.74, "b": 9.95, "gamma": 90.0}}}, "values": {"surface_energy_J_per_m2": 1.29, "work_function_eV": 4.02, "tensile_surface_stress_averaged_over_directions_N_per_m": -1.3, "outer_atoms_move_out_from_slab_middle_A": {"Ru": -0.6}, "moment_within_spheres_of_topmost_atoms_μB": {"Ru": 0.6}, "their_moment_within_spheres_in_the_crystal_μB": {"Ru": 1.15}}, "ground_state": {"method": "r²SCAN", "program": "dft", "energy_above_hull_meV_per_atom": 0, "magnetic_order": "ferromagnetic"}, "notes_on_the_results": {"notes": ["Another cut of this face gives 1.28 J/m², as the mean of its two sides.", "The remaining notes are on the crystal's structure and ground state.", "The Ru ions lie on a symmetry axis and, by a rough count from the net moment, may have their d level partly filled, and no run started from a Jahn–Teller distortion that alternates from ion to ion. So r²SCAN could have missed a gap that needs such a distortion, or an order of the orbitals or charges.", "The ground state leaves out spin–orbit coupling, which is strong on Ru, and can change or remove the moments, and with them the order and any gap."]}, "run_times": {"this_property": ["The learned potential PET-OMat, first guess at the structure, which DFT may not use (30 atoms): 14 s on 4 vCPUs (AMD EPYC).", "The learned potential PET-OMat, screening and relaxations of candidate slabs, 4 runs: from 1.9 min (at most 96 atoms, 1 face) to 6.3 min (at most 159 atoms, 7 faces) on 16 vCPUs (AMD EPYC), summing to 14 min.", "r²SCAN relaxation in a fixed cell, with its SCF unconverged (90 atoms, 21 k-points, spin-polarised, cell with vacuum): 2.1 h on 16 vCPUs (AMD EPYC).", "r²SCAN relaxation in a fixed cell (90 atoms, 21 k-points, spin-polarised, cell with vacuum, 7 steps): 3.9 h on 32 vCPUs (Intel Xeon).", "r²SCAN relaxation in a fixed cell (60 atoms, 28 k-points, spin-polarised, cell with vacuum, 12 steps): 39 min on 16 vCPUs (AMD EPYC).", "r²SCAN single point (90 atoms, 40 k-points, spin-polarised, cell with vacuum): 12 min on 16 vCPUs (AMD EPYC).", "r²SCAN single point, 6 runs (spin-polarised): from 45 s (30 atoms, 500 k-points) to 4.3 min (30 atoms, 560 k-points) on 16 vCPUs (AMD EPYC), summing to 16 min.", "r²SCAN single point, 2 runs (90 atoms, 40 k-points, spin-polarised, cell with vacuum): 6.3 to 9.2 min each on 32 vCPUs (AMD EPYC).", "r²SCAN relaxation in a fixed cell, 3 runs (spin-polarised, cell with vacuum, 7 steps): from 65 s (30 atoms, 49 k-points) to 11 min (90 atoms, 21 k-points) on 16 vCPUs (AMD EPYC), summing to 22 min.", "Together these used 193 vCPU-hours.", "These runs were for 5 cuts of its faces together."]}}